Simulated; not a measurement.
{"formula": "VOF2", "space_group": "P3_1", "property": "Bader charges", "method": {"name": "r²SCAN+U (U = 1 eV on V), with Bader's analysis of the density", "program": "our DFT code", "known_error": "In our tests on over 100 crystals, our DFT code's and VASP's mean charges of an element differed by 0.01 e in the median, and by about 0.3 e at most, in perchlorates, where our DFT code's match a calculation with all the electrons."}, "notes": ["A Bader charge is not an oxidation state: in a salt it's usually smaller, and in an alloy it also counts how the atoms share the space.", "Our own script averages the atoms' charges, and gives any maximum of the density on a bond between two like atoms of a non-metal or metalloid to those atoms.", "The remaining notes are on the crystal's structure and ground state.", "In our tests on five chlorides and bromides, the gap in r²SCAN with a U was up to 1.5 eV too narrow. We have tested no fluoride, whose gap may be several eV too narrow.", "r²SCAN+U can choose the wrong magnetic order, or give one to a crystal that really has none.", "A U can give moments to a compound with one d electron that really has none, as it does the metal SrVO₃, and VO₂, whose ions really pair."], "caution": "The crystal's structure or ground state is in some doubt; see the notes after the results.", "structure": {"cell": {"a": 5.125, "c": 13.162}, "sites": [["V", "3a", 0.0034, 0.3707, 0], ["V", "3a", 0.0217, 0.3475, 0.4997], ["O", "3a", 0.2515, 0.6866, 0.0943], ["O", "3a", 0.4297, 0.3574, 0.2565], ["F", "3a", 0.0165, 0.764, 0.267], ["F", "3a", 0.0185, 0.9215, 0.7624], ["F", "3a", 0.054, 0.6565, 0.5934], ["F", "3a", 0.602, 0.3282, 0.7589]], "relaxed_in": "r²SCAN+U (U = 1 eV on V)", "starting_structure": "a calculated one from the Alexandria database"}, "values": {"mean_charges_e": {"V": 2.3, "O": -0.88, "F": -0.71}, "mean_basin_volumes_Å3": {"V": 7.0, "O": 14.8, "F": 13.8}}, "ground_state": {"method": "r²SCAN+U", "program": "our DFT code", "energy_above_hull_meV_per_atom": 18, "magnetic_order": "antiferromagnetic"}, "notes_on_the_results": {"notes": ["The remaining notes are on the crystal's structure and ground state.", "The crystal lies 18 meV per atom above another structure of this formula, one from our own calculations in space group Cc."]}, "run_times": {"this_property": ["Our DFT code, r²SCAN+U single point with Bader charges (48 atoms, 75 k-points, spin-polarised): 2.9 min on 16 vCPUs (Intel Xeon)."]}}